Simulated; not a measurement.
{"material": "amorphous SiO₂/largely crystalline HfO₂ with an oxide layer of 50% Ca and 50% Dy", "family": "dipole layers between amorphous silica and largely crystalline hafnia", "design": {"dopant": "Ca", "codopant": "Dy", "share": 50}, "added_cations_1e14_per_cm2": {"Ca": 3.63, "Dy": 3.63}, "method": "Learned potentials made this structure. NEP89 quenched the two films, and PET-MAD relaxed them, and then, with every mass set to 25 u, melted the middle of the stack at 5000 K, held it at 3200 K for 4.5 ps, cooled it to 1400 K in 9 ps and then to 100 K, and relaxed it. r²SCAN in our DFT code at 500 eV (PAW, Γ point, dipole correction) then relaxed it for up to 12 steps, towards 0.12 eV/Å. Atoms tagged 0 stayed where the potentials put them, and those tagged 2 moved as one body. The undoped stacks' and crystalline oxides' values were calculated beforehand in our DFT code, with the same PAW files. A threshold shift is the vacuum step of a blank, which is the same stack with a layer of HfO₂, less this stack's. The learned potential is poor for open 4f shells, so it melted Y in place of Dy, and only the DFT relaxation tells the two apart. There Dy is trivalent, with its 4f electrons held in the core, so their levels are left out of the gap.", "check_against_measurements": "This method missed its check: for six elements, differences between mean shifts were 0.32 V off, where 0.25 was allowed and predicting no change gives 0.44. That supports a large change's direction, and not its size. The other quantities are unchecked. No measured shift was compared for Ca. Measured with Dy alone, in other stacks: about −0.25 V from a 1 nm cap, of which an unknown share reached the interface (Van Elshocht et al., Journal of Vacuum Science and Technology B 27, 209, 2009).", "limits": "There is no silicon channel, gate metal or fixed charge, and the layer was put at the interface by hand. The potentials have no explicit long-range electrostatics. PET-MAD's energies favour large dipoles more than r²SCAN's do, so it probably exaggerates differences between layers. The slab's free faces can set its gap. The melt's height is fixed by an assumed volume for each oxide, which the added thickness mostly repeats.", "note": "This is one small glass. Its step scatters from glass to glass by 0.6 to 1.2 V, depending on the layer, so only the mean of many is a prediction. A state's shares are as our DFT code divides it among the atoms, and another division would give other shares.", "caution": "Some of these results are doubtful; see the notes after them.", "zero_of_the_shifts": "The blank only adds HfO₂ to HfO₂, which should shift nothing, yet its vacuum step lies 0.26 ± 0.05 V from that of the stack with no layer, for an unknown cause. So the zero of these shifts is unsure by about that much, and those from the blank were mostly more negative than the measured ones.", "threshold_shift_of_all_cells_V": {"mean": -0.68, "standard_error": 0.082, "cells": 128, "mean_from_the_stack_with_no_layer": -0.415}, "r2SCAN": {"vacuum_step_hafnia_less_silica_eV": -1.209, "slab_gap_eV": 4.006, "highest_filled_state_shares": {"Si": 0.02, "O": 0.96, "Hf": 0.01, "Ca": 0.0, "Dy": 0.01}, "lowest_empty_state_shares": {"Si": 0.0, "O": 0.4, "Hf": 0.6, "Ca": 0.0, "Dy": 0.0}, "threshold_shift_V": -0.031, "largest_force_left_eV_per_angstrom": 0.235, "dopants": {"Ca": {"effective_coordination_number": 4.99, "oxygen_bond_angstrom": 2.376, "share_of_its_oxygens_on_Si": 0.53, "share_of_its_oxygens_on_Hf": 0.53}, "Dy": {"effective_coordination_number": 5.18, "oxygen_bond_angstrom": 2.247, "share_of_its_oxygens_on_Si": 0.52, "share_of_its_oxygens_on_Hf": 0.48}}, "Si_O_Si_bridges": 41, "oxygens_on_one_Si": 14, "O_O_bonds": 0}, "structure_from_the_learned_potentials": {"cell_angstrom": [10.5, 10.5, 29.0], "elements": "Si Si O O O O Si Si O Si Si Si O O Si O O O O O Si Si Si O Si Si O O Si Si O Si O O O O O Si Si O O O O O O O O O O O Si O Si O O O Si O O O Si O O O O O O O O Si Si O O O O O Hf Hf Hf O O O Hf O O O O O Hf O Hf O Hf O O O O Hf O O Hf O Hf Hf Hf O O Hf Hf O Hf O O O O O Hf O O O O O Hf Hf Hf O Hf O Hf O O O O O O Hf O O O O O Hf O Hf O Ca O Dy O O O O O Dy O Ca Dy O O Dy Ca Ca", "tags": "111011101000100000101010100111110001000011100110010010100101111001100101112111111212122221212121122212221112112222121112212121122211112222221121111111111111111111", "positions_angstrom": [[3.204, 2.185, 11.961], [8.249, 0.944, 9.29], [2.018, 5.702, 9.68], [2.651, 1.291, 7.315], [8.359, 0.224, 16.415], [1.528, 0.265, 10.225], [7.277, 10.342, 15.219], [8.625, 1.405, 6.206], [5.862, 9.068, 12.065], [2.862, 2.906, 7.246], [1.826, 6.92, 8.599], [10.411, 3.842, 6.156], [7.934, 7.278, 12.655], [6.499, 3.457, 7.479], [7.624, 4.631, 7.523], [4.256, 3.054, 6.324], [7.015, 5.874, 6.7], [8.949, 10.359, 5.783], [5.278, 5.16, 13.516], [7.37, 8.236, 5.658], [0.124, 0.129, 11.087], [3.783, 0.12, 7.353], [2.901, 4.392, 10.084], [3.461, 9.398, 6.322], [6.834, 7.778, 11.647], [7.291, 8.768, 8.864], [8.755, 1.414, 7.849], [6.681, 4.1, 11.513], [10.081, 4.852, 12.614], [7.931, 3.955, 10.44], [0.239, 9.366, 12.037], [4.269, 9.107, 12.639], [2.096, 7.242, 5.453], [6.136, 8.044, 7.974], [7.091, 1.838, 5.72], [0.527, 3.655, 13.241], [9.135, 4.276, 7.069], [0.604, 6.722, 5.94], [6.324, 7.329, 6.51], [3.176, 3.6, 8.704], [4.112, 1.283, 10.993], [2.097, 1.532, 12.974], [7.781, 2.296, 10.129], [7.843, 4.937, 9.087], [9.776, 2.42, 5.574], [7.581, 8.095, 10.261], [1.675, 8.332, 9.383], [1.421, 3.504, 6.739], [3.222, 7.095, 7.776], [9.274, 4.299, 11.266], [3.409, 7.758, 6.297], [8.639, 8.682, 7.905], [5.436, 5.147, 11.907], [4.869, 7.239, 5.789], [10.245, 1.492, 11.906], [10.0, 7.893, 5.675], [8.78, 8.806, 6.256], [3.248, 9.03, 11.34], [7.026, 10.352, 9.112], [4.241, 4.805, 10.872], [0.562, 2.021, 13.199], [6.794, 1.127, 14.32], [2.299, 3.316, 11.147], [5.224, 0.85, 7.128], [3.758, 9.966, 8.814], [4.382, 10.496, 13.432], [3.669, 7.991, 13.637], [0.204, 5.249, 5.319], [0.657, 6.54, 7.557], [2.609, 9.59, 9.927], [5.748, 2.313, 6.607], [9.387, 0.107, 10.032], [8.686, 7.387, 18.352], [6.17, 2.675, 20.078], [7.891, 2.577, 23.675], [0.533, 3.566, 17.576], [7.239, 6.057, 17.985], [4.585, 4.438, 19.571], [4.889, 7.904, 19.542], [3.615, 6.333, 19.579], [6.271, 1.074, 18.08], [2.641, 6.082, 23.669], [10.21, 7.92, 19.463], [10.332, 2.58, 23.618], [3.168, 6.072, 16.043], [7.893, 6.076, 23.67], [2.634, 9.581, 23.673], [10.286, 7.832, 21.661], [9.037, 7.829, 23.248], [0.031, 7.61, 14.7], [6.45, 9.577, 22.148], [0.924, 2.553, 20.045], [9.038, 0.826, 23.25], [0.612, 5.992, 19.741], [7.563, 4.324, 21.858], [7.399, 6.253, 15.929], [9.104, 9.709, 19.379], [3.784, 0.828, 23.248], [5.036, 0.827, 21.663], [7.566, 0.824, 21.862], [2.408, 2.544, 17.833], [5.037, 7.826, 21.661], [3.784, 7.83, 23.245], [3.787, 4.329, 23.25], [10.3, 0.783, 19.603], [6.215, 9.574, 19.972], [3.565, 0.648, 17.758], [1.201, 6.082, 22.142], [8.676, 7.214, 14.493], [6.168, 6.117, 19.974], [6.451, 6.076, 22.147], [7.564, 7.828, 21.86], [5.036, 4.327, 21.665], [10.288, 0.828, 21.662], [1.056, 9.578, 20.019], [10.333, 6.081, 23.615], [2.46, 6.388, 17.805], [1.056, 7.971, 17.969], [3.688, 9.63, 19.85], [2.314, 7.832, 21.854], [2.316, 0.831, 21.856], [3.58, 8.152, 17.724], [6.45, 2.574, 22.148], [7.226, 2.854, 18.269], [1.198, 9.581, 22.143], [9.03, 2.091, 18.848], [4.889, 0.869, 19.525], [10.328, 9.581, 23.617], [1.201, 2.58, 22.145], [2.639, 2.581, 23.674], [3.149, 2.734, 16.058], [8.99, 5.17, 13.797], [8.43, 4.607, 18.875], [5.838, 4.406, 17.961], [5.075, 9.577, 23.615], [9.038, 4.325, 23.245], [5.081, 2.577, 23.622], [5.083, 6.081, 23.621], [7.886, 9.577, 23.681], [2.315, 4.33, 21.858], [3.711, 2.52, 19.517], [10.31, 4.15, 19.358], [10.287, 4.326, 21.66], [2.353, 9.642, 18.371], [0.017, 1.484, 14.583], [3.249, 4.34, 14.489], [2.887, 4.454, 18.334], [7.363, 9.532, 18.021], [7.91, 3.116, 16.422], [7.896, 9.051, 14.509], [0.574, 6.056, 12.296], [4.346, 2.737, 13.032], [5.768, 6.625, 11.359], [1.321, 7.879, 13.039], [5.954, 9.752, 16.022], [4.889, 7.616, 15.677], [5.843, 1.212, 12.264], [6.051, 7.697, 17.893], [0.954, 0.77, 17.895], [9.763, 1.936, 16.438], [4.493, 0.987, 15.475], [7.153, 4.255, 14.651]]}, "structure_after_r2SCAN": {"cell_angstrom": [10.5, 10.5, 29.0], "elements": "Si Si O O O O Si Si O Si Si Si O O Si O O O O O Si Si Si O Si Si O O Si Si O Si O O O O O Si Si O O O O O O O O O O O Si O Si O O O Si O O O Si O O O O O O O O Si Si O O O O O Hf Hf Hf O O O Hf O O O O O Hf O Hf O Hf O O O O Hf O O Hf O Hf Hf Hf O O Hf Hf O Hf O O O O O Hf O O O O O Hf Hf Hf O Hf O Hf O O O O O O Hf O O O O O Hf O Hf O Ca O Dy O O O O O Dy O Ca Dy O O Dy Ca Ca", "tags": "111011101000100000101010100111110001000011100110010010100101111001100101112111111212122221212121122212221112112222121112212121122211112222221121111111111111111111", "positions_angstrom": [[3.231, 2.342, 11.897], [8.268, 0.93, 9.294], [1.956, 5.731, 9.696], [2.651, 1.291, 7.315], [8.165, 0.556, 15.957], [1.48, 0.248, 10.18], [7.264, 10.561, 14.66], [8.625, 1.405, 6.206], [5.829, 9.002, 11.973], [2.862, 2.906, 7.246], [1.826, 6.92, 8.599], [10.411, 3.842, 6.156], [7.598, 7.015, 12.623], [6.499, 3.457, 7.479], [7.624, 4.631, 7.523], [4.256, 3.054, 6.324], [7.015, 5.874, 6.7], [8.949, 10.359, 5.783], [4.933, 5.533, 13.098], [7.37, 8.236, 5.658], [0.132, -0.017, 11.093], [3.783, 0.12, 7.353], [2.848, 4.424, 10.029], [3.461, 9.398, 6.322], [6.753, 7.751, 11.507], [7.291, 8.768, 8.864], [8.755, 1.414, 7.849], [6.666, 4.196, 11.486], [10.066, 4.761, 12.769], [7.97, 4.003, 10.454], [0.328, 9.177, 11.983], [4.268, 9.34, 12.435], [2.096, 7.242, 5.453], [6.136, 8.044, 7.974], [7.091, 1.838, 5.72], [0.19, 3.407, 13.49], [9.135, 4.276, 7.069], [0.604, 6.722, 5.94], [6.324, 7.329, 6.51], [3.176, 3.6, 8.704], [4.032, 1.625, 10.725], [2.204, 1.654, 12.967], [7.784, 2.319, 10.142], [7.843, 4.937, 9.087], [9.776, 2.42, 5.574], [7.698, 8.171, 10.276], [1.615, 8.355, 9.296], [1.421, 3.504, 6.739], [3.222, 7.095, 7.776], [9.295, 4.328, 11.329], [3.409, 7.758, 6.297], [8.639, 8.682, 7.905], [5.359, 5.308, 11.576], [4.869, 7.239, 5.789], [10.325, 1.314, 11.976], [10.0, 7.893, 5.675], [8.78, 8.806, 6.256], [3.299, 9.064, 11.164], [7.026, 10.352, 9.112], [4.32, 4.754, 10.524], [0.61, 1.816, 13.287], [7.07, 1.296, 13.631], [2.254, 3.562, 11.283], [5.224, 0.85, 7.128], [3.758, 9.966, 8.814], [4.485, 10.819, 12.975], [3.544, 8.427, 13.546], [0.204, 5.249, 5.319], [0.657, 6.54, 7.557], [2.555, 9.585, 9.843], [5.748, 2.313, 6.607], [9.367, 0.082, 10.065], [8.264, 7.845, 17.793], [5.688, 3.11, 19.47], [7.372, 3.066, 23.087], [0.082, 4.028, 16.967], [6.787, 6.514, 17.615], [4.082, 4.908, 18.961], [4.359, 8.403, 18.966], [3.13, 6.802, 18.948], [5.784, 1.512, 17.435], [2.122, 6.571, 23.08], [9.772, 8.416, 18.9], [9.814, 3.069, 23.03], [2.598, 6.565, 15.328], [7.374, 6.565, 23.082], [2.116, 10.07, 23.084], [9.768, 8.322, 21.073], [8.519, 8.318, 22.659], [-0.132, 7.613, 14.777], [5.932, 10.066, 21.559], [0.416, 3.045, 19.48], [8.52, 1.315, 22.662], [0.146, 6.469, 19.178], [7.045, 4.813, 21.27], [6.977, 6.588, 15.563], [8.638, 10.164, 18.888], [3.266, 1.318, 22.66], [4.518, 1.316, 21.075], [7.047, 1.314, 21.273], [1.983, 3.009, 17.194], [4.519, 8.316, 21.073], [3.266, 8.319, 22.656], [3.268, 4.818, 22.661], [9.832, 1.256, 19.015], [5.708, 10.084, 19.4], [3.144, 1.1, 17.145], [0.683, 6.571, 21.553], [8.498, 7.348, 14.388], [5.677, 6.58, 19.431], [5.932, 6.565, 21.558], [7.046, 8.318, 21.271], [4.518, 4.817, 21.076], [9.77, 1.318, 21.074], [0.596, 10.072, 19.432], [9.815, 6.57, 23.027], [1.957, 6.879, 17.122], [0.604, 8.467, 17.418], [3.185, 10.113, 19.243], [1.796, 8.322, 21.265], [1.797, 1.321, 21.268], [3.127, 8.606, 17.099], [5.931, 3.064, 21.56], [6.77, 3.28, 17.652], [0.68, 10.071, 21.554], [8.58, 2.51, 18.152], [4.417, 1.343, 18.918], [9.81, 10.071, 23.029], [0.683, 3.07, 21.556], [2.121, 3.07, 23.085], [2.827, 3.191, 15.494], [8.953, 5.253, 13.836], [7.981, 5.012, 18.322], [5.391, 4.878, 17.4], [4.557, 10.066, 23.027], [8.519, 4.815, 22.657], [4.563, 3.066, 23.033], [4.565, 6.57, 23.033], [7.368, 10.067, 23.092], [1.797, 4.82, 21.27], [3.223, 3.0, 18.899], [9.884, 4.628, 18.752], [9.769, 4.816, 21.071], [1.876, 10.132, 17.741], [0.239, 1.118, 14.652], [2.798, 4.722, 13.895], [2.426, 4.947, 17.674], [6.938, 10.012, 17.495], [7.403, 3.389, 15.799], [7.974, 9.224, 14.109], [0.827, 5.768, 12.641], [4.424, 2.922, 12.895], [5.771, 6.668, 10.838], [1.343, 7.8, 13.296], [5.861, 10.065, 15.375], [4.722, 7.912, 15.313], [5.913, 1.585, 11.817], [5.628, 8.188, 17.415], [0.541, 1.289, 17.384], [9.403, 2.366, 15.825], [4.238, 1.404, 14.968], [6.776, 4.649, 14.138]]}, "notes_on_the_results": {"known_limit": "Where our DFT code holds a lanthanide's 4f shell in the core, it uses pslibrary's PAW files with an added f projector. That projector was set by agreement with VASP, so a repeat in VASP isn't wholly independent. "}, "run_times": ["melt and quench of 2 cells with the learned potential PET-MAD, 64 runs (162 atoms): 2,986 to 5,353 s each on 4 vCPUs (AMD EPYC, Intel Xeon).", "r²SCAN relaxation in our DFT code, 128 runs (162 atoms): 137 to 1,012 s each on 16 vCPUs (AMD EPYC, Intel Xeon).", "HSE06 single point in our DFT code, 4 runs (162 atoms): 480 to 729 s each on 16 vCPUs (AMD EPYC)."]}